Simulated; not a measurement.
{"formula": "ZrTaC2", "space_group": "P4/mmm", "property": "orbital make-up of the electronic states", "method": {"name": "r²SCAN, with Löwdin's projections of the states", "program": "our DFT code", "known_error": "In our tests on 61 crystals, our DFT code and VASP agreed within 0.05 eV on a centre and 1 point on a share nine times in ten, but another choice of orbitals often changes a share by 10 to 60% of itself, and typically moves a centre by 0.1 eV, or by 0.3 for an early metal's d and 0.7 for a metal's p."}, "notes": ["Our DFT code projects the states on free atoms' orbitals, made orthogonal by Löwdin's method, and our own script averages over energy, so counts and shares are approximate.", "A shell's centre is the mean energy of the middle 80% of its filled states, over all its element's atoms, and its marks are the means around their 10% and 90% points. Its count includes its share of the bonds, so a formally empty shell has one too.", "Energies are from the Fermi level, and states are counted down to −17 eV. A shell may have gaps between its marks, so its centre is a mean and needn't be a level. Weight in a distant band can pull a mark far out, and the centre too.", "Densities of states are of both spins, and are converged to about 5%, except beside narrow peaks and in dips. Those at the Fermi level are averaged over about 0.1 eV, so beside a steep edge they take in its tail.", "The rest of the states lies in shells that aren't named, such as most elements' outer s, or in no orbital, as between the atoms. Most metals' empty p shells aren't projected on, so their neighbours' counts and shares take in part of that weight.", "These states are calculated without spin–orbit coupling, which would split Ta 5d."], "structure": {"cell": {"a": 3.239, "c": 4.565}, "sites": [["Zr", "1a", 0, 0, 0], ["Ta", "1d", 0.5, 0.5, 0.5], ["C", "1b", 0, 0, 0.5], ["C", "1c", 0.5, 0.5, 0]], "relaxed_in": "r²SCAN", "starting_structure": "a calculated one from the Open Quantum Materials Database"}, "values": {"filled_shells": {"Zr 4d": {"electrons_per_atom": 2.8, "centre_eV": null, "lower_mark_eV": null, "upper_mark_eV": -1.7}, "Ta 5d": {"electrons_per_atom": 3.6, "centre_eV": null, "lower_mark_eV": null, "upper_mark_eV": -1.6}, "C 2p": {"electrons_per_atom": 3.3, "centre_eV": -3.99, "lower_mark_eV": -6.0, "upper_mark_eV": -1.8}}, "states_at_the_fermi_level_per_eV_per_atom": 0.27, "mean_states_per_eV_per_atom_in_ranges_from_the_fermi_level": {"−1.5 to 0 eV": 0.18, "−0.3 to 0 eV": 0.26, "0 to 0.3 eV": 0.28, "0 to 1.5 eV": 0.33}, "shares_at_the_fermi_level_percent": {"Ta 5d": 40, "C 2p": 29, "Zr 4d": 27, "the rest": 4}, "states_at_the_fermi_level_per_eV_per_atom_of_its_element": {"Zr 4d": 0.29, "Ta 5d": 0.43, "C 2p": 0.16}}, "ground_state": {"method": "r²SCAN", "program": "our DFT code", "energy_above_hull_meV_per_atom": 49, "magnetic_order": "none"}, "notes_on_the_results": {"notes": ["Part of Zr 4d lies far down, among the s bands, which pull its lower mark down to −10.9 eV, and can pull its centre too, which comes out at −4.56 eV, so neither is given as a value.", "Part of Ta 5d lies far down, among the s bands, which pull its lower mark down to −10.0 eV, and can pull its centre too, which comes out at −4.49 eV, so neither is given as a value.", "Within 1.5 eV of the Fermi level the density of states, per eV and atom and averaged over about 0.1 eV, is highest (0.40) at the upper end of that range. Within 1.5 eV of the Fermi level it is lowest (0.12) at −1.35 eV.", "The remaining notes are on the crystal's structure and ground state.", "The crystal lies 49 meV per atom above another structure of this formula, one from the Materials Project in space group R-3m."]}, "run_times": {"this_property": ["Our DFT code, r²SCAN single point with density of states (4 atoms, 968 k-points, 6,000-point k-mesh for the density of states): 14 s on 4 vCPUs (AMD EPYC)."]}}